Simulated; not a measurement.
{"formula": "PbTiO3", "space_group": "P4mm", "property": "surface energy and band edges", "of": {"face": "(1 1 1)", "terminations": ["half a plane of O, with Pb at 0.35 Å beneath it as cut", "half a plane of O, with Ti at 0.91 Å beneath it as cut"]}, "method": {"name": "r²SCAN on a slab", "program": "dft"}, "notes": ["The cut leaves half of one plane on each side, and a face that ends in a whole plane can have very different values.", "The cut breaks 21.1 Pb–O (2.48 to 2.81 Å) and 7.0 Ti–O (1.98 Å) bonds per nm², for the two new faces together.", "The slab's two sides differ, so its energy and stress are their means, and any pair of numbers is in the order of the terminations.", "The slab is bare and stoichiometric. A learned potential (PET-OMat) chose its cut.", "The values leave out spin–orbit coupling.", "The remaining notes are on the crystal's structure and ground state.", "The gap in r²SCAN is typically 20 to 30% too narrow, by our tests."], "caution": "Some of these results are doubtful; see the notes after them.", "structure": {"cell": {"a": 3.842, "c": 4.486}, "sites": [["Pb", "1a", 0, 0, 0], ["Ti", "1b", 0.5, 0.5, 0.4515], ["O", "1b", 0.5, 0.5, 0.8396], ["O", "2c", 0.5, 0, 0.3486]], "relaxed_in": "r²SCAN", "starting_structure": "a measured one from the Crystallography Open Database", "slab": {"atoms": 90, "thickness_A": 20.9, "surface_cell": {"a": 5.91, "b": 9.69, "gamma": 84.6}}}, "values": {"mean_surface_energy_J_per_m2": null, "ionisation_energy_eV": null, "electron_affinity_eV": null}, "ground_state": {"method": "r²SCAN", "program": "dft", "energy_above_hull_meV_per_atom": 0, "magnetic_order": "none"}, "notes_on_the_results": {"notes": ["As cut, the slab has an electric field inside, from a polar cut or from charge that passes between its sides, and it wasn't relaxed. Another termination of this face needn't have one. Such a field tilts a slab's levels, and makes its energy depend on its thickness. So its figures are unreliable, and none is given as a value.", "The remaining notes are on the crystal's structure and ground state.", "Its cell's c ends 8% longer than in the measured structure from which it began, which is beyond the usual error."], "on_the_method": {"known_error": "None applies, since it gives no value."}}, "run_times": {"this_property": ["The learned potential PET-OMat, first guess at the structure, which DFT may not use (5 atoms): 9 s on 4 vCPUs (AMD EPYC).", "The learned potential PET-OMat, screening and relaxations of candidate slabs, 4 runs (at most 128 atoms): from 48 s (1 face) to 4.7 min (12 faces) on 16 vCPUs (AMD EPYC), summing to 8.3 min.", "r²SCAN single point, 11 runs: from 22 s (30 atoms, 30 k-points, cell with vacuum) to 13 min (90 atoms, 60 k-points, cell with vacuum) on 16 vCPUs, summing to 31 min.", "r²SCAN single point, 10 runs: from 6 s (5 atoms, 210 k-points) to 2.7 min (40 atoms, 8 k-points, cell with vacuum) on 4 vCPUs, summing to 7.0 min.", "r²SCAN relaxation in a fixed cell, 6 runs (cell with vacuum): from 98 s (20 atoms, 20 k-points, 8 steps) to 4.6 min (60 atoms, 10 k-points, 6 steps) on 16 vCPUs, summing to 20 min.", "r²SCAN single point with band energies, 3 runs (cell with vacuum): from 82 s (30 atoms, 30 k-points, bands at 39 k-points) to 3.7 min (60 atoms, 18 k-points, bands at 26 k-points) on 16 vCPUs, summing to 7.6 min.", "r²SCAN single point with band energies, 2 runs (5 atoms, bands at 1 k-point): 2 s (108 k-points) and 6 s (180 k-points) on 4 vCPUs (AMD EPYC).", "HSE06 single point with band energies (5 atoms, 180 k-points, bands at 2 k-points): 11 s on 16 vCPUs (AMD EPYC).", "HSE06 single point, 3 runs (cell with vacuum): from 84 s (20 atoms, 12 k-points) to 12 min (40 atoms, 8 k-points) on 16 vCPUs, summing to 17 min.", "Together these used 23 vCPU-hours.", "These runs were for 5 cuts of its faces together."]}}